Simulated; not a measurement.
{"formula": "Tb(SO4)F·H2O", "space_group": "P2_1/c", "property": "effective masses", "method": {"name": "r²SCAN without spin–orbit coupling or phonons, as the bare bands' conductivity masses, averaged over each edge's carriers at 300 K", "program": "Our DFT code and BoltzTraP2 26.3.1"}, "notes": ["A carrier's mass is the harmonic mean over directions.", "The distance to the next band is the least at one k-point, among the states within 0.1 eV of the edge.", "Real 4f levels, which are left out, can lie within the gap, and then take the place of a band edge.", "The remaining notes are on the crystal's structure and ground state.", "Tb is calculated as trivalent, with its 4f electrons held in the core, so their moment and levels are left out. Its PAW file is pslibrary's, regenerated with an added f projector that was set by agreement with VASP.", "Tb's filled 4f level can really lie above the anions' bands, and narrow the gap greatly.", "The gap in r²SCAN is usually too narrow, unless a real 4f level lies inside it."], "caution": "Some of these results are doubtful; see the notes after them.", "structure": {"cell": {"a": 4.979, "b": 7.321, "c": 12.084, "beta": 107.31}, "sites": [["Tb", "4e", 0.0277, 0.2091, 0.3117], ["H", "4e", 0.2447, 0.4953, 0.5965], ["H", "4e", 0.3412, 0.6703, 0.5425], ["S", "4e", 0.4024, 0.1412, 0.6131], ["O", "4e", 0.211, 0.6247, 0.5819], ["O", "4e", 0.2364, 0.5254, 0.103], ["O", "4e", 0.2926, 0.5989, 0.834], ["O", "4e", 0.3182, 0.2215, 0.1864], ["O", "4e", 0.3639, 0.2201, 0.4966], ["F", "4e", 0.1711, 0.5007, 0.3205]], "relaxed_in": "r²SCAN", "starting_structure": "a measured one from the Crystallography Open Database"}, "values": {"electron_mass_mₑ": 2.3, "electron_masses_by_direction_mₑ": {"along c": 1.4, "along b": 3.3, "normal to the bc plane": 3.8}, "electron_density_of_states_mass_mₑ": 2.3, "effective_density_of_conduction_states_at_300_K_per_cm3": 8.5e+19, "conduction_bottom_at": "Γ", "distance_to_the_next_conduction_band_eV": 0.12, "hole_mass_mₑ": 8.5, "hole_masses_by_direction_mₑ": {"at 2° from a": 5.3, "along b": 8.6, "at 2° from the normal to the ab plane": 21}, "hole_density_of_states_mass_mₑ": 8.6, "effective_density_of_valence_states_at_300_K_per_cm3": 6.3e+20, "valence_top_at": "Γ", "distance_to_the_next_valence_band_eV": 0.0}, "ground_state": {"method": "r²SCAN", "program": "our DFT code", "energy_above_hull_meV_per_atom": 0, "magnetic_order_without_4f_moments": "none"}, "notes_on_the_results": {"on_the_method": {"known_error": "We have no test on bands as narrow as its holes', whose masses depend strongly on the functional, and whose real carriers often hop as small polarons."}}, "run_times": {"this_property": ["Our DFT code, r²SCAN single point with band energies, 6 runs (40 atoms, 30 k-points): from 8 s (bands at 1 k-point) to 51 s (bands at 320 k-points) on 16 vCPUs (AMD EPYC), summing to 3.4 min.", "BoltzTraP2, band interpolation and Boltzmann transport (40 atoms, 16 bands, 515 irreducible k-points): 8 s on 4 vCPUs (AMD EPYC).", "Together these used 54 vCPU-minutes."]}}